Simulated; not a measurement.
{"formula": "NdPt4Ge12", "space_group": "Im-3", "property": "optical response and colour of a metal", "method": {"name": "r²SCAN", "program": "our DFT code", "known_error": "In our tests on 21 metals, its reflectance near 633 nm missed the measured one by 4 percentage points in the median, but by 19 to 28 in copper, TiN and AuAl₂, and in an earlier test by 38 in VN."}, "notes": ["The spectrum is that of independent particles, without local fields or spin–orbit coupling. The free electrons' damping isn't calculated, but taken as 0.1 eV. The transitions between bands are smeared by 0.1 eV, and their lifetimes, which would smooth peaks and dips, are left out.", "A reflectance is a flat surface's at normal incidence, and the colour is that of its mirror reflection in daylight. They and ε are means over polarisations. The film is free-standing and has that mean ε, and the sunlight is AM1.5G. The sphere is far smaller than the wavelength, and a value for a range is a mean over photon energy. The dip is the lowest clear local minimum from 390 to 750 nm, and its place is only rough.", "The 4f electrons of Nd are held in the core, so every transition from or to them is missing.", "The lowest plasmon is taken as the first energy at which ε₁ rises through zero with an ε₂ under 2, or under 5 if that zero is sharp. The strongest peak of energy loss can lie far higher. Over 8 eV ε₁ often grazes zero, so the plasmon can be many eV wide, and another zero could have counted. Its energy hasn't been tested against measurement.", "The remaining notes are on the crystal's structure and ground state.", "Nd is calculated as trivalent, with its 4f electrons held in the core, so their moment and levels are left out. Its PAW file is pslibrary's, regenerated with an added f projector that was set by agreement with VASP.", "The ground state's values with spin–orbit coupling are our DFT code's without it, plus the changes that VASP finds in r²SCAN, since our DFT code can't add it with our PAW files that hold 4f electrons in the core."], "values": {"unscreened_plasma_energy_of_free_electrons_eV": 3.66, "lowest_plasmon_eV": 17.26, "interband_onset_eV": null, "reflectance_percent": {"450 nm": 56, "550 nm": 45, "633 nm": 48, "650 nm": 48}, "permittivity_at_633_nm": {"ε1": 2.2, "ε2": 16}, "dip_in_reflectance": {"wavelength_nm": 560, "reflectance_percent": 44}, "interband_ε2": {"0.5 eV": 105, "0.75 eV": 71, "1 eV": 56, "1.25 eV": 26, "1.5 eV": 15, "2 eV": 16, "3 eV": 21, "5 eV": 9.0}, "colour_CIELAB": {"L*": 74, "a*": 3, "b*": -8, "C*": 9}, "sunlight_absorbed_by_an_opaque_piece_percent": 39, "daylight_through_a_10_nm_film_percent": 26, "absorption_of_a_small_sphere_in_water_um2_per_um3": {"400 to 700 nm": 12, "700 to 1350 nm": 6.1}, "mean_interband_ε2_from_800_to_2500_nm": 50}, "structure": {"cell": {"a": 8.647}, "sites": [["Nd", "2a", 0, 0, 0], ["Pt", "8c", 0.25, 0.25, 0.25], ["Ge", "24g", 0, 0.1505, 0.3546]], "relaxed_in": "r²SCAN", "starting_structure": "a calculated one from the Materials Project"}, "ground_state": {"method": "r²SCAN", "program": "our DFT code", "energy_above_hull_meV_per_atom": 31, "magnetic_order_without_4f_moments": "none"}, "notes_on_the_results": {"notes": ["The mean ε₁ first rises through zero at 1.72 eV, but with an ε₂ of 15 that is too damped to count as a plasmon. The lowest zero that is sharp, or has little loss, is the plasmon at 17.26 eV.", "Up to 8 eV, the mean ε₂ of the transitions between bands has a local peak of 24 at 2.7 eV. It is already over 1 at 0.3 eV, the lowest energy that is looked at, so no onset is given. A clear window, in which it stays under 1 just above the plasmon, is looked for only where the plasmon lies under 5 eV.", "Between 0.5 and 5 eV, a small sphere of it in water absorbs with its most prominent peak at 1.64 eV, where its cross-section for each volume is 13 μm² per μm³ and ε is −2.9 + 13i. By 5 eV that cross-section has risen further, to 59. The sphere's plasmon needs ε₁ near −3.5 and a small ε₂."]}, "run_times": {"this_property": ["Our DFT code, r²SCAN single point with independent-particle optics (17 atoms, 6×6×6 k-mesh, 247 bands, k·p interpolation between the k-points): 1.9 min on 4 vCPUs (AMD EPYC)."]}}